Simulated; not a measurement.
{"formula": "BiSI", "space_group": "Pnma", "property": "an insulator's gap by GW with its levels iterated, and r²SCAN's screening held", "method": {"name": "evGW₀, starting from the crystal as relaxed in r²SCAN+rVV10", "program": "VASP 6.6.1; our DFT code", "as_run": ["evGW₀, by VASP on top of our DFT code's G₀W₀, on the structure that r²SCAN+rVV10 relaxed in our DFT code, without spin–orbit coupling or phonons. The levels in G are iterated, while the orbitals and the screening stay r²SCAN's."], "by_quantity": ["band gap, least direct gap: evGW₀"], "in_general": "The quasiparticle levels are put back into the Green's function until they reproduce themselves, while the orbitals and the screening stay r²SCAN's. That suits s and p semiconductors, and fails where r²SCAN's bands are poor. Spin–orbit coupling and phonons are left out. On nine simple solids it missed measured gaps, with phonons' effect removed, by 0.1 eV on average and 0.4 at worst. Our DFT code calculates the first step and VASP the further cycles. Our own scripts extrapolate the first step in plane waves and k-points, add the cycles' change, and interpolate onto denser bands."}, "notes": ["evGW₀, by VASP on top of our DFT code's G₀W₀, on the structure that r²SCAN+rVV10 relaxed in our DFT code, without spin–orbit coupling or phonons. The levels in G are iterated, while the orbitals and the screening stay r²SCAN's."], "values": {"band_gap_by_evGW₀_in_eV": 2.79, "least_direct_gap_by_evGW₀_in_eV": 2.8}, "structure": {"cell": {"a": 8.578, "b": 4.174, "c": 10.357}, "sites": [["Bi", "4c", 0.1298, 0.25, 0.1232], ["S", "4c", 0.3409, 0.25, 0.4521], ["I", "4c", 0.5094, 0.25, 0.8287]], "relaxed_in": "r²SCAN+rVV10", "starting_structure": "a measured one from the Crystallography Open Database"}, "notes_on_the_results": {"notes": ["Band gap by evGW₀: 2.79 eV, indirect, from a point near k = (0, 0, 0.41) to a point near k = (0.21, 0, 0.41). At their nearest, the two edges' k-points lie 0.16 Å⁻¹ apart. The least direct gap is 2.80 eV, at a point near k = (0.2, 0, 0.39). Other k-points, in another valley or along a flat band, lie so near an edge in energy that whether the gap is direct is too close to tell. Taken at face value, the valence band is 0.01 eV lower at a point near k = (0.33, 0, 0.22) than at a point near k = (0, 0, 0.41). Here k is in the reciprocal axes of the conventional cell.", "Between the two edge states r²SCAN gives a gap of 2.09 eV, one step of GW from it gives 2.69 and evGW₀ gives 2.79.", "One step keeps only the share Z of the correction, 0.76 at the top and 0.79 at the bottom, and iterating the levels restores part of the rest.", "Convergence: the first step is our DFT code's, extrapolated in its k-mesh and basis, with a remainder that is fitted to higher cutoffs in small cells. What the cycles add to it is VASP's, on 6 k-points with the screening cut off at 100 eV. The numerical error is about ±0.09 eV, its largest part from the first step's extrapolations.", "Spin–orbit coupling narrows r²SCAN's gap by 0.76 eV, which isn't included."], "on_the_method": {"caveats": ["The numerical error is about ±0.09 eV, its largest part from the first step's extrapolations."], "uncertainty_of_the_calculation": {"band gap": "0.09 eV"}}}, "run_times": {"this_calculation": ["Our DFT code, G₀W₀@r²SCAN quasiparticle energies with their ground state, 4 runs (12 atoms): from 12 s (2 k-points, 918 bands, 100 eV screening cutoff) to 95 s (2 k-points, 1,877 bands, 165 eV screening cutoff) on 4 vCPUs, summing to 3.1 min.", "Our DFT code, G₀W₀@r²SCAN quasiparticle energies with their ground state, 2 runs (12 atoms): 52 s (20 k-points, 918 bands, 100 eV screening cutoff) and 67 s (2 k-points, 3,622 bands, 260 eV screening cutoff) on 16 vCPUs.", "Our DFT code, r²SCAN+rVV10 single point with band energies, 2 runs (12 atoms, 36 k-points): 8 s (bands at 2 k-points) and 22 s (bands at 9 k-points) on 4 vCPUs (Intel Xeon).", "Our DFT code, r²SCAN single point, 2 runs (12 atoms): 9 s (36 k-points) and 15 s (120 k-points) on 4 vCPUs (AMD EPYC).", "Our DFT code, r²SCAN single point with band energies, 2 runs (12 atoms, 36 k-points): 9 s (bands at 67 k-points) and 10 s (bands at 49 k-points) on 16 vCPUs (AMD EPYC).", "Our DFT code, r²SCAN single point with band energies, 3 runs (12 atoms, 36 k-points): from 10 s (bands at 5 k-points) to 12 s (bands at 20 k-points) on 4 vCPUs, summing to 34 s.", "Our DFT code, r²SCAN+SOC single point with band energies (12 atoms, 36 k-points, with a search for the band edges over many further k-points): 13 s on 16 vCPUs (AMD EPYC)."]}}